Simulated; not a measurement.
{"title": "The residual resistivity of amorphous Ta45Ti30N25", "composition, at.%": {"Ta": 45.0, "Ti": 30.0, "N": 25.0}, "series": ["The residual resistivity of amorphous Ta–Ti–N with Ta:Ti about 3:2", "The residual resistivity of amorphous Ta–Ti–N with about 25 at.% N"], "method": "The Kubo–Greenwood formula, summed by our own script on the levels and velocities of plane-wave PAW DFT in VASP 6.6.1, in r²SCAN, PBEsol and LDA, all on structures that PBEsol relaxed at 520 eV on 2×2×2 k-points. Each method has one self-consistent run on each cell, on 8 other inequivalent k-points, at 400 eV, with a Gaussian smearing of 0.1 eV and the PBE PAW datasets N, Ti_pv and Ta. The runs have no spin, and no moments were tried. A periodic cell conducts perfectly by itself, so each one's conductivity, as a mean over directions, was summed with an added scattering rate η of 0.1 to 0.5 eV (a Lorentzian's half width), and fitted to 1/(ρ + aη) + cη. The result is the cells' mean ρ, and the extrapolation is our own. The atoms are at rest, so it leaves out phonons, as well as grain boundaries, surfaces, spin–orbit coupling and localisation beyond the cell.", "structures found by": "Three glasses of 140 atoms in a cube were quenched on the learned potential PET-MAD-XS, which has no spin, with every mass set to 40 u. Each random packing was held at 4200 K for 4 ps, cooled to 1260 K at a fixed volume, in 5 or 20 ps, and then further at zero pressure. The learned potential PET-MAD relaxed its atoms, and PBEsol then relaxed those and its volume. That is a far faster quench than any real one, and a deposited film may be less dense, differently ordered, partly crystalline or of several phases.", "our tests": "We haven't tested the size of the glass's cell, or the speed of its quench.", "lab check": "This method missed its lab check on glasses. r²SCAN (or PBEsol, for one with moments) was off by a factor of 1.5 on average, where our limit for passing is 1.35, against the measured resistivities of 14 amorphous alloys of transition metals with Si, Al or N. It was too low for 12 of them, and sevenfold too low for the richest in Si. It also put two of Ti with Si in the wrong order, among three pairs that differ only in composition. All were of two elements, only one had N, and none had Cu, Ru, Rh, Ir, B, C, O or two transition metals.", "results": {"r²SCAN": {"the residual resistivity, in µΩ·cm": 194, "the same from each cell alone, µΩ·cm": [195, 194, 194], "the same from η of 0.2 to 0.6 eV, µΩ·cm": 193, "states at the Fermi level, per eV and atom": 0.62}, "PBEsol": {"the residual resistivity, in µΩ·cm": 180, "the same from each cell alone, µΩ·cm": [183, 178, 180], "the same from η of 0.2 to 0.6 eV, µΩ·cm": 179, "states at the Fermi level, per eV and atom": 0.69}, "LDA": {"the residual resistivity, in µΩ·cm": 176, "the same from each cell alone, µΩ·cm": [179, 172, 176], "the same from η of 0.2 to 0.6 eV, µΩ·cm": 174, "states at the Fermi level, per eV and atom": 0.7}}, "the methods' range, as % of their mean": 10, "each element's rough share of the states at the Fermi level within the atoms' spheres, in r²SCAN, %": {"Ta": 55, "Ti": 42, "N": 3}, "the relaxed cells, in PBEsol": {"density, g/cm³": 11.5, "shortest and typical distance from an atom of the first element to the nearest of the second, Å": {"N–N": [2.47, 2.86], "N–Ti": [1.93, 2.03], "N–Ta": [1.98, 2.08], "Ti–Ti": [2.55, 2.77], "Ti–Ta": [2.39, 2.77], "Ta–Ta": [2.57, 2.77]}}, "the first cell": {"vectors, Å": [[12.591, 0.0, 0.0], [0.0, 12.591, 0.0], [0.0, 0.0, 12.591]], "atoms, Å": [["N", 10.84, 9.54, 3.44], ["N", 10.61, 6.8, 2.89], ["N", 5.83, 7.83, 12.03], ["N", 9.07, 11.62, 0.78], ["N", 6.34, 11.72, 6.36], ["N", 2.44, 12.43, 2.14], ["N", 6.31, 4.54, 9.75], ["N", 4.07, 7.88, 9.75], ["N", 4.67, 11.07, 10.12], ["N", 9.77, 6.44, 7.82], ["N", 11.94, 4.24, 5.24], ["N", 0.57, 4.89, 0.42], ["N", 8.01, 1.68, 5.65], ["N", 10.49, 4.39, 10.02], ["N", 11.57, 0.26, 1.62], ["N", 0.94, 5.93, 8.38], ["N", 11.28, 7.13, 10.47], ["N", 1.75, 8.51, 8.0], ["N", 1.42, 5.52, 5.68], ["N", 10.97, 12.44, 4.15], ["N", 12.4, 2.26, 7.34], ["N", 1.37, 10.66, 5.91], ["N", 7.71, 1.12, 2.72], ["N", 8.75, 2.74, 8.92], ["N", 4.02, 1.92, 11.47], ["N", 2.4, 9.14, 0.2], ["N", 3.74, 5.15, 1.46], ["N", 6.13, 6.61, 6.56], ["N", 5.86, 10.55, 1.57], ["N", 10.08, 11.98, 10.89], ["N", 7.53, 8.4, 4.85], ["N", 8.69, 8.71, 0.07], ["N", 11.2, 9.19, 8.35], ["N", 5.34, 8.45, 3.05], ["N", 0.14, 2.0, 12.24], ["Ti", 3.06, 10.75, 11.64], ["Ti", 9.83, 7.97, 9.23], ["Ti", 6.75, 2.51, 9.15], ["Ti", 11.0, 11.51, 0.06], ["Ti", 11.55, 5.73, 8.93], ["Ti", 10.97, 1.97, 0.75], ["Ti", 4.39, 6.7, 2.76], ["Ti", 1.13, 1.96, 8.89], ["Ti", 2.87, 9.29, 6.37], ["Ti", 9.55, 8.2, 4.18], ["Ti", 0.88, 3.06, 1.25], ["Ti", 5.3, 6.32, 10.37], ["Ti", 12.26, 11.78, 5.56], ["Ti", 11.59, 1.0, 10.78], ["Ti", 1.75, 7.89, 1.82], ["Ti", 6.9, 8.94, 0.79], ["Ti", 2.8, 7.79, 11.37], ["Ti", 11.52, 5.41, 1.61], ["Ti", 1.99, 2.16, 11.38], ["Ti", 7.45, 9.98, 6.14], ["Ti", 7.31, 12.03, 1.63], ["Ti", 0.52, 4.25, 7.02], ["Ti", 2.92, 6.8, 8.5], ["Ti", 10.56, 8.52, 11.85], ["Ti", 7.96, 0.06, 7.01], ["Ti", 0.2, 8.19, 9.53], ["Ti", 1.11, 11.86, 9.91], ["Ti", 0.75, 0.31, 0.64], ["Ti", 11.06, 10.62, 9.86], ["Ti", 8.78, 0.45, 12.02], ["Ti", 7.8, 7.51, 11.22], ["Ti", 0.44, 9.17, 4.61], ["Ti", 1.08, 1.68, 5.95], ["Ti", 8.37, 3.17, 6.95], ["Ti", 9.14, 7.02, 1.31], ["Ti", 8.1, 7.05, 6.56], ["Ti", 9.67, 0.38, 2.55], ["Ti", 9.27, 4.28, 1.17], ["Ti", 10.89, 7.88, 6.73], ["Ti", 8.51, 10.45, 11.46], ["Ti", 11.65, 8.28, 2.03], ["Ti", 0.81, 7.14, 6.82], ["Ta", 4.35, 3.27, 0.62], ["Ta", 8.49, 5.06, 9.0], ["Ta", 9.21, 5.48, 3.79], ["Ta", 10.86, 2.96, 8.48], ["Ta", 10.17, 1.24, 5.5], ["Ta", 4.68, 11.19, 5.25], ["Ta", 9.29, 2.93, 10.96], ["Ta", 1.7, 4.55, 9.65], ["Ta", 1.87, 10.52, 1.72], ["Ta", 4.31, 9.05, 0.96], ["Ta", 3.42, 4.65, 5.95], ["Ta", 6.77, 4.52, 2.27], ["Ta", 3.48, 0.51, 0.35], ["Ta", 5.4, 8.09, 5.28], ["Ta", 2.45, 6.94, 4.6], ["Ta", 9.97, 5.78, 11.45], ["Ta", 8.29, 2.77, 3.87], ["Ta", 9.37, 9.86, 1.78], ["Ta", 0.16, 6.67, 11.96], ["Ta", 3.44, 2.73, 7.74], ["Ta", 7.76, 9.78, 8.87], ["Ta", 6.08, 1.52, 11.71], ["Ta", 5.38, 6.14, 0.45], ["Ta", 12.15, 6.24, 4.35], ["Ta", 4.4, 3.56, 10.25], ["Ta", 5.75, 5.0, 7.79], ["Ta", 6.83, 9.99, 3.43], ["Ta", 5.95, 2.84, 5.77], ["Ta", 11.94, 11.1, 2.72], ["Ta", 6.97, 0.16, 4.5], ["Ta", 1.74, 5.38, 2.17], ["Ta", 5.26, 0.71, 7.33], ["Ta", 11.02, 3.39, 3.63], ["Ta", 5.51, 11.44, 12.3], ["Ta", 3.86, 1.4, 5.02], ["Ta", 10.04, 10.71, 7.27], ["Ta", 5.53, 7.92, 8.12], ["Ta", 2.47, 12.18, 7.22], ["Ta", 6.7, 12.15, 9.81], ["Ta", 9.31, 0.46, 9.26], ["Ta", 4.48, 11.78, 2.6], ["Ta", 1.23, 3.85, 4.3], ["Ta", 2.02, 11.83, 4.26], ["Ta", 5.22, 10.69, 7.93], ["Ta", 2.56, 5.13, 12.16], ["Ta", 12.4, 1.21, 3.37], ["Ta", 4.08, 4.03, 3.41], ["Ta", 0.5, 9.64, 11.97], ["Ta", 7.08, 7.19, 3.12], ["Ta", 2.98, 9.69, 9.19], ["Ta", 7.06, 4.42, 11.7], ["Ta", 9.58, 10.96, 4.52], ["Ta", 10.35, 4.98, 6.31], ["Ta", 5.57, 9.28, 10.61], ["Ta", 5.58, 1.75, 2.57], ["Ta", 7.92, 2.31, 1.0], ["Ta", 3.9, 0.39, 9.86], ["Ta", 11.89, 0.23, 7.94], ["Ta", 3.49, 9.29, 3.64], ["Ta", 6.3, 5.27, 4.93], ["Ta", 0.35, 10.07, 7.6], ["Ta", 2.64, 1.76, 2.74], ["Ta", 12.19, 3.86, 11.35]]}, "notes_on_the_results": {"doubts": ["A glass began to crystallise in its first quench, and was cooled again faster."]}, "run_times": ["melting and quenching, on the learned potential PET-MAD-XS, 3 runs (140 atoms): 1,099 to 1,198 s each on 4 vCPUs (AMD EPYC, Intel Xeon).", "relaxations with the learned potential PET-MAD, and not DFT, 3 runs (140 atoms): 24 to 32 s each on 4 vCPUs (Intel Xeon).", "PBEsol relaxation, in VASP, 4 runs (140 atoms): 877 to 4,244 s each on 32 vCPUs (AMD EPYC, Intel Xeon).", "r²SCAN single point with optical matrix elements, in VASP, 3 runs (140 atoms): 1,278 to 3,014 s each on 32 vCPUs (AMD EPYC).", "PBEsol single point with optical matrix elements, in VASP, 3 runs (140 atoms): 945 to 1,576 s each on 32 vCPUs (AMD EPYC, Intel Xeon).", "LDA single point with optical matrix elements, in VASP, 3 runs (140 atoms): 894 to 1,194 s each on 32 vCPUs (AMD EPYC)."]}